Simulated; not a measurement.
{"step": "SiClCH3* → CH3* + SiCl*", "face": "Ir(111)", "about": "Part of a network of reactions for the thermal atomic layer deposition of Ir on itself. The slab was cut from the crystal at rev-vdW-DF2's lattice (a = 3.859 Å), and is 11.1 Å thick, with its lowest 67% of atoms held. In rev-vdW-DF2's tests of this slab with Cl, CO and an adatom, a finer k-mesh than the energies' moved an energy of adsorption by up to 0.02 eV (1.0%), a wider cell (where the site was the same) by 0.05 eV (2.3%), and more held layers by 0.06 eV (2.9%), where the percentages are of those energies' mean size.", "method": "Plane-wave PAW DFT in our DFT code. rev-vdW-DF2 made the structures and vibrations, from starts that learned potentials proposed, and r²SCAN+rVV10, optB88-vdW and RPBE are single points on those structures. optB88-vdW is close kin to rev-vdW-DF2, so their agreement shows little, and RPBE has no dispersion, so it binds large fragments too weakly. A star marks what is adsorbed. Each fragment is alone in its cell on a clean face, where a film that grows is crowded and rough. Energies are electronic, with no zero-point energy unless they say so. The slab is Ir96, with its lowest 64 atoms held, in a cell of 1.03 nm² by 27.5 Å, with a dipole correction. Its k-mesh is 2×2 shifted for structures and 3×3 shifted for energies, which are extrapolated from a Gaussian smearing of 0.2 eV. Each energy had a search for lower electronic states. rev-vdW-DF2's also tested for a magnet, and the other methods have spin only where it found one. Wavenumbers are with the slab held still, so by the reduced mass the stretch of a bond to one of its atoms is too low, by up to about half where that atom is much the lighter. Reactants and products are each at their lowest found, and apart, from runs that aren't among those timed here. Atoms count as bonded within 1.22 times the sum of their covalent radii plus 0.1 Å, and hollows of different stacking aren't told apart.", "search": "The learned potential PET-MAD began 18 scans and 40 guesses with the bonds half made, and refined the lowest, which it also tried at 24 other places. Another learned potential climbed from 32 copies of the lowest tops. DFT tried 2 of the lowest paths, and a lower one may exist. Moves between sites and conformers are taken to be faster than the step. One calculator jumped between all these structures, which is the likely cause of any warning on its trajectory's energy.", "known_errors": ["Against 15 barriers of small molecules on Ru, Rh, Ir and NiAl, derived from measurements (three are those of functionals that match molecular beams, one of them RPBE), the mean absolute error was 0.41 eV (46% of the mean size) in rev-vdW-DF2, 0.50 (55%) in r²SCAN+rVV10, 0.35 (39%) in optB88-vdW and 0.16 (18%) in RPBE. On average rev-vdW-DF2 put the 7 from the gas 0.56 eV (77%) too low, the 5 splittings on the surface 0.29 eV (31%) too low and the 3 recombinations 0.28 eV (22%) too high. In rev-vdW-DF2, 29 differences between them of over 0.2 eV (0.87 on average) were 58% off, and 86% had the right sign. So rev-vdW-DF2 missed our pass mark (0.2 eV and 25%, with differences under 50% off and 85% right in sign). RPBE met it. Trends between faces are barely tested. No measured case had a halogen, a precursor or a large ligand, or was on Mo or a silicide.", "A random 162 steps were searched again on PET-MAD alone, about three times as hard and from another seed. In rev-vdW-DF2 its top was over 0.1 eV lower (about 14% of a typical barrier) in 24, and that much higher in 11. Only 10 of the lower ones were converged saddles that lead to the products, and those were at most 0.5 eV lower.", "As a test of the program alone, VASP made r²SCAN+rVV10 single points on the same structures for 1099 steps of smaller fragments without spin. Its barriers differed from our DFT code's by a mean 0.004 eV (0.6% of their mean size), and by at most 0.03."], "outcome": "The top is a saddle that was converged on DFT's forces, with a negative curvature along its mode. DFT relaxations from its two sides gave the structures before and after it. Those could stop at 0.05 eV/Å, so either may be a shelf and no true minimum.", "top_above_the_reactants_eV": {"rev-vdW-DF2": 0.64, "r²SCAN+rVV10": 0.6, "optB88-vdW": 0.68, "RPBE": 0.65, "range": "0.08 eV, 12% of their mean size (0.08 eV without RPBE)"}, "reaction_energy_eV": {"rev-vdW-DF2": 0.0, "r²SCAN+rVV10": -0.03, "optB88-vdW": 0.01, "RPBE": -0.04, "range": "0.05 eV, of values near zero (0.04 eV without RPBE)", "signs": "too near zero to tell"}, "rates": {"about": "By transition-state theory, at kT/h over the highest in free energy of the top and the two sides, with no tunnelling, diffusion or count of equivalent paths. Where two fragments meet, a constant is per site, and is to be multiplied by both coverages. The adsorbate's atoms vibrate harmonically on a rigid slab, with imaginary modes and those under 50 cm⁻¹ raised to that, which understates the entropy of what is loosely bound.", "°C": [200, 300, 400], "forward": {"rev-vdW-DF2_zero_point_change_to_the_top_eV": -0.03, "rev-vdW-DF2_prefactor_over_the_top_at_300_°C_per_s": "2.3e+12", "log10_rate_constant_per_s": {"rev-vdW-DF2": [5.9, 7.0, 7.8], "r²SCAN+rVV10": [6.3, 7.3, 8.1], "optB88-vdW": [5.3, 6.6, 7.4], "RPBE": [5.7, 6.9, 7.7], "range": [1.0, 0.7, 0.7], "range_without_RPBE": [1.0, 0.7, 0.7]}}, "backward": {"rev-vdW-DF2_zero_point_change_to_the_top_eV": -0.01, "rev-vdW-DF2_prefactor_over_the_top_at_300_°C_per_s": "5.6e+11", "log10_rate_constant_per_s": {"rev-vdW-DF2": [5.1, 6.3, 7.1], "r²SCAN+rVV10": [5.2, 6.4, 7.2], "optB88-vdW": [4.7, 5.9, 6.8], "RPBE": [4.6, 5.8, 6.7], "range": [0.6, 0.6, 0.5], "range_without_RPBE": [0.5, 0.5, 0.4]}}}, "in_rev-vdW-DF2": {"apart": {"SiClCH3*": "Si to 3 Ir; Cl to 1 Ir", "CH3*": "C to 1 Ir", "SiCl*": "Si to 3 Ir"}, "along_the_path": {"before": {"eV_against_the_top_on_the_structures_mesh": -0.6, "parting_C1–Si5_Å": 1.87, "bonded": "Si to 3 Ir; Cl to 1 Ir"}, "top": {"eV_against_the_top_on_the_structures_mesh": 0.0, "parting_C1–Si5_Å": 2.17, "bonded": "C to 1 Ir; Si to 3 Ir"}, "after": {"eV_against_the_top_on_the_structures_mesh": -0.2, "parting_C1–Si5_Å": 2.82, "bonded": "C to 1 Ir; Si to 3 Ir"}}, "at_the_top": {"bonds_to_the_slab_Å": {"C1–Ir(s)": [2.29], "Si5–Ir(s)": [2.31, 2.32, 2.44]}, "own_bonds_Å": {"C1–H2": 1.1, "C1–H3": 1.1, "C1–H4": 1.1, "C1–Si5": 2.17, "Si5–Cl6": 2.06}, "bader_charge_e": 0.95, "bader_charges_e": {"C1": -0.47, "H2": 0.05, "H3": 0.09, "H4": 0.05, "Si5": 1.94, "Cl6": -0.71}, "work_function_eV": {"clean": 5.75, "with_it": 5.32}, "d_band_centre_of_the_bonded_atoms_when_clean_eV": -2.13, "largest_move_of_a_slab_atom_Å": 0.18, "wavenumbers_cm-1": "131i 56 115 138 168 232 270 288 386 551 620 765 1181 1361 1386 2913 2964 3024", "structure_Å": "C1 0.00 0.00 2.45; H2 0.91 -0.22 3.03; H3 0.02 1.09 2.28; H4 -0.91 -0.20 3.03; Si5 -0.01 -2.06 1.76; Cl6 -0.02 -2.86 3.67; Ir(s) -0.01 -0.21 0.17; Ir(s) -1.46 -2.66 0.06; Ir(s) 1.44 -2.67 0.07"}}, "run_times": ["a search for a fragment's poses with the learned potential PET-MAD (102 atoms): 829 s on 16 vCPUs (Intel Xeon).", "a search for a step's saddles with the learned potential PET-MAD (102 atoms): 1,255 s on 16 vCPUs (AMD EPYC).", "rev-vdW-DF2 search for a saddle and its ends in our DFT code, with the learned potential PET-MAD choosing the steps (102 atoms): 974 s on 16 vCPUs (AMD EPYC).", "rev-vdW-DF2 relaxation of a slab in our DFT code (96 atoms): 58 s on 16 vCPUs (AMD EPYC).", "rev-vdW-DF2 single point on a slab in our DFT code, with a search for lower electronic states, 3 runs (96 to 102 atoms): 30 to 535 s each on 16 vCPUs (AMD EPYC).", "r²SCAN+rVV10 single point on a slab in our DFT code, with a search for lower electronic states, 2 runs (96 to 102 atoms): 206 to 362 s each on 16 vCPUs (AMD EPYC).", "optB88-vdW single point on a slab in our DFT code, with a search for lower electronic states, 2 runs (96 to 102 atoms): 52 to 113 s each on 16 vCPUs (AMD EPYC).", "RPBE single point on a slab in our DFT code, with a search for lower electronic states, 2 runs (96 to 102 atoms): 39 to 67 s each on 16 vCPUs (AMD EPYC).", "searches for saddles and their ends with a learned potential, and not DFT (102 atoms): 20 s on one shared H100.", "rev-vdW-DF2 force constants of an adsorbate by finite differences in our DFT code (102 atoms): 1,636 s on 16 vCPUs (Intel Xeon)."]}